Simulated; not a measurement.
{"formula": "Sr2GeSe4", "space_group": "Ama2", "property": "doping limits", "method": {"name": "r²SCAN+rVV10 supercells of the charged native defects, at one k-point, corrected for their size, and set against HSE06's band edges", "program": "VASP 6.6.1, with our DFT code for the band edges and the permittivity, and pydefect 0.10.1 for the correction", "known_error": "Where two crystals' limits differed by 0.75 eV or more, the one with the lower value had reached the higher measured carrier density in 26 of 26 p-type pairs, mostly against three oxides, and 36 of 47 n-type ones, and in wide gaps the limits can be too hopeful by 0.7 eV or more."}, "notes": ["A limit is the Fermi level at which the first of these native defects costs nothing, and says nothing of whether a dopant dissolves or is shallow.", "The remaining notes are on the crystal's structure and ground state.", "The gap in r²SCAN+rVV10 is typically 20 to 30% too narrow, by our tests."], "caution": "Some of these results are doubtful; see the notes after them.", "values": {"host_band_gap_eV": 2.7, "p_type_limit_above_valence_band_eV": null, "n_type_limit_below_conduction_band_eV": 0.79, "growth_for_these_limits": "the best for each doping"}, "structure": {"cell": {"a": 10.277, "b": 10.537, "c": 7.426}, "sites": [["Sr", "4a", 0, 0, 0], ["Sr", "4b", 0.25, 0.1921, 0.4456], ["Ge", "4b", 0.25, 0.2749, 0.9635], ["Se", "4b", 0.25, 0.0763, 0.8119], ["Se", "4b", 0.25, 0.4312, 0.7342], ["Se", "8c", 0.0605, 0.2828, 0.1435]], "relaxed_in": "r²SCAN+rVV10", "starting_structure": "a measured one from the Crystallography Open Database"}, "ground_state": {"method": "r²SCAN+rVV10", "program": "our DFT code", "energy_above_hull_meV_per_atom": 0, "magnetic_order": "none"}, "notes_on_the_results": {"notes": ["The limits are from vacancies of Sr, Ge and Se; the vacancy of a whole GeSe₄ ion; interstitial Sr, Ge and Se; the antisites Se on Sr, Se on Ge, Sr on Se, Ge on Sr and Ge on Se. Net charges are in brackets, with any spin. With its electrons paired, each is taken at its usual charges, or, if it has none, at growing charges of both signs, up to one that is too great for it, and beyond 4 only as far as its ions' full charges lead. Unpaired electrons are tried where one of those states has a level for them. A listed state needn't be the defect's stable one anywhere in the gap, and at a high charge may include carriers that the host traps beside it. No molecular ion was calculated as an interstitial. The supercell has 56 atoms, and its images lie 12.7 Å apart. There, at one mean-value k-point, away from Γ, VASP relaxed 84 defect structures with PBEsol, and then, with r²SCAN+rVV10, each defect's best at each charge that it held. A relaxation stops, often at its first step in the second functional, once it is predicted to gain under 4 meV more in the first or 8 meV in the second, and that gain is counted. One that runs out of steps may have up to 50 meV left. The size correction (after Kumagai and Oba) uses a static permittivity of 10.8 to 11.2 by axis.", "Aligned by the mean electrostatic potential, HSE06's valence-band top lies 0.32 eV below r²SCAN+rVV10's, and its conduction-band bottom 0.25 eV above r²SCAN+rVV10's, whose gap is 2.12 eV with the supercell's settings. The chemical potentials are bounded by the crystal's competing phases, calculated in our DFT code with r²SCAN+rVV10 at 0 K. Any lower form of its own formula is ignored.", "p-type limit: not settled, since the whole cell rearranged around one form of interstitial Ge (4+) and one form of Sr on Se (4+), which might pin first. The structures that did settle put it at 0.42 eV or more, counted from the valence-band top into the gap. With the Fermi level at that value, interstitial Sr (2+) costs nothing. This is with chemical potentials, counted from the elements at 0 K, of −4.73 eV for Sr, −0.67 eV for Ge and −0.11 eV for Se, in equilibrium with solid Sr₂GeSe₅ (structure by analogy) and solid GeSe₂ from the Materials Project. The limit depends on how stable solid Sr₂GeSe₅ really is, for which only a predicted structure was used.", "In that growth, with the Fermi level at the valence-band top, the formation energies, in the order in which the donors would pin it, are −0.85 eV for interstitial Sr (2+), −0.62 eV for interstitial Ge (2+), −0.11 eV for Ge on Sr (2+), −0.10 eV for interstitial Ge (3+, spin 1/2), −0.07 eV for interstitial Ge (4+), 0.26 eV for the Se vacancy (2+), 0.27 eV for Se on Ge (2+), 0.54 eV for Sr on Se (3+, spin 1/2), 1.10 eV for Sr on Se (4+), 0.29 eV for Ge on Sr (+, spin 1/2), 0.71 eV for Se on Sr (2+), 0.72 eV for Sr on Se (2+), 1.30 eV for Se on Sr (3+, spin 1/2), 2.54 eV for the GeSe₄ vacancy (4+), 0.91 eV for Se on Sr (+, spin 1/2), 0.97 eV for the Se vacancy (+, spin 1/2), 1.10 eV for Se on Ge (+, spin 1/2) and 1.22 eV for interstitial Ge (+, spin 1/2). Where a defect costs more at a greater charge, by these energies it never takes that charge with the Fermi level in the gap. For Se on Sr (4+) and a lower form of Sr on Se (2+) there is only a rough estimate from PBEsol, by which each would pin the Fermi level later. Interstitial Sr (2+) has 8 Se at 2.98 to 3.55 Å.", "n-type limit: 0.79 eV, counted from the conduction-band bottom into the gap. With the Fermi level there, the Sr vacancy (2−) costs nothing. This is in the growth that favours n-type doping most, with chemical potentials, counted from the elements at 0 K, of −4.41 eV for Sr, −0.31 eV for Ge and −0.36 eV for Se, in equilibrium with solid SrSe from the Materials Project and solid Sr₂Ge₂Se₅ from the Materials Project.", "In that growth, with the Fermi level at the conduction-band bottom, the formation energies, in the order in which the acceptors would pin it, are −1.58 eV for the Sr vacancy (2−), −0.51 eV for Se on Sr (2−), 0.18 eV for the Ge vacancy (4−), 0.40 eV for interstitial Se (2−), 0.73 eV for the Ge vacancy (3−, spin 1/2), 1.13 eV for interstitial Se (3−, spin 1/2), 0.92 eV for the Se vacancy (2−), 0.60 eV for Se on Sr (−, spin 1/2), 0.65 eV for interstitial Se (−, spin 1/2), 0.69 eV for the Sr vacancy (−, spin 1/2), 1.96 eV for Ge on Se (2−) and 2.15 eV for Ge on Se (−, spin 1/2). Where a defect costs more at a greater charge, by these energies it never takes that charge with the Fermi level in the gap. For Sr on Se (2−) and Sr on Se (4−) there is only a rough estimate from PBEsol, by which each would pin the Fermi level later. Around the Sr vacancy (2−), its 7 nearest Se (at first 2.98 to 3.52 Å away) move by up to 0.3 Å outwards and 0.2 Å inwards.", "HSE06 often falls short in a gap this wide. DD-RSH-CAM, a hybrid whose exact exchange follows the crystal's screening in r²SCAN, puts the band edges 3.3 eV apart, by our DFT code and without spin–orbit coupling. With its edges in place of HSE06's, the same defects would give an n-type limit of 1.12 eV. In our tests on four oxides and nitrides, published n-type limits lay within about 0.2 eV of DD-RSH-CAM's, and three p-type ones between the two hybrids'.", "The Se vacancy (−), Se on Sr (4−) and Se on Sr (3−) are left out, since each doesn't hold that charge here, and gives electrons to the conduction band or to distant atoms. Whether a defect holds a charge was tested only in PBEsol or r²SCAN, so a state that is left out might be held with the Fermi level between r²SCAN's band edge and HSE06's. A hole or an electron in a wide orbital that is made of a band's own states is taken to move with that band's edge from r²SCAN to HSE06. The formation energies above include that change, which is 0.32 eV for Se on Sr (3+, spin 1/2), 0.32 eV for the Sr vacancy (−, spin 1/2) and 0.25 eV for interstitial Se (3−, spin 1/2)."]}, "run_times": {"this_property": ["Our DFT code, r²SCAN single point, 2 runs (14 atoms): 21 s (32 k-points) and 46 s (96 k-points) on 4 vCPUs (Intel Xeon Platinum 8488C).", "Our DFT code, r²SCAN single point with band energies (14 atoms, 32 k-points, bands at 54 k-points): 19 s on 16 vCPUs (AMD EPYC).", "Our DFT code, r²SCAN single point with band energies, 2 runs (14 atoms): 19 s (32 k-points, bands at 8 k-points) and 31 s (63 k-points, bands at 4 k-points) on 4 vCPUs (AMD EPYC).", "Our DFT code, HSE06 single point with band energies (14 atoms, 32 k-points, bands at 1 k-point): 2.8 min on 16 vCPUs (AMD EPYC).", "Our DFT code, r²SCAN DFPT Γ-point phonons, permittivity and Born charges with their ground state (14 atoms, 48 k-points, further k-points of its own for the field's response): 1.7 min on 16 vCPUs (AMD EPYC).", "pydefect, finite-size charge corrections, 115 runs: 1 to 3 s each on 4 vCPUs, summing to 4.0 min.", "Our DFT code, r²SCAN DFPT permittivity and Born charges with their ground state (14 atoms, 48 k-points, further k-points of its own for the field's response): 40 s on 16 vCPUs (AMD EPYC).", "Our DFT code, RPA@r²SCAN dielectric matrix at one q-point with its ground state (14 atoms, 3 k-points, 1,677 empty bands, 150 eV screening cutoff): 95 s on 16 vCPUs (AMD EPYC).", "Our DFT code, DD-RSH-CAM single point (14 atoms, 32 k-points): 2.6 min on 16 vCPUs (AMD EPYC).", "Our DFT code, DD-RSH-CAM's screened stand-in single point with band energies (14 atoms, 32 k-points, bands at 1 k-point): 2.8 min on 16 vCPUs (AMD EPYC).", "Its runs, timed or not, include those on the perfect crystal, and any on an element, but not those behind its hull of competing phases."]}}